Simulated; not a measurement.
{"formula": "C", "space_group": "Fd-3m", "property": "the gap's shift by zero-point motion and by warming, and its slope", "method": {"name": "the gap with temperature, starting from the crystal as relaxed in r²SCAN", "program": "VASP 6.6.1; our DFT code; the learned potential PET-OMAD; the learned potential PET-MAD", "settings": {"functional": "r2SCAN"}, "run_in": "r²SCAN", "by_quantity": ["band gap: r²SCAN's gap plus its shift to 300 K, by r²SCAN's harmonic phonons, and in part a learned potential's expansion of a structure that it relaxed and DFT didn't", "slope of the gap with temperature, zero-point shift of the gap: r²SCAN's harmonic phonons, and in part a learned potential's expansion of a structure that it relaxed and DFT didn't"], "in_general": "Second-order perturbation theory (Allen, Heine and Cardona, non-adiabatic) shifts the ground state's band edges by PBEsol's or r²SCAN's harmonic phonons, corrected for long polar waves. Thermal expansion comes from a learned potential, which relaxes the crystal itself, and its effect from the ground state's method. Anharmonicity, spin–orbit coupling and excitons are omitted. PBE's zero-point shifts mostly lie within 25% of measured ones (Miglio and others, 2020), and slopes are usually too gentle. A run that names no functional takes r²SCAN where the tool allows that for the crystal, and otherwise PBEsol. In our tests on 15 crystals, r²SCAN's zero-point shifts were 40% over measured ones at the median. PBEsol's shifts are ABINIT's or Quantum ESPRESSO 7.5's, with our own pseudopotentials. r²SCAN's are VASP's, from displaced supercells. Our scripts join the sums and work out α, the expansion, supercells' force constants and, outside ABINIT, the longest waves."}, "structure": {"origin_choice": 2, "cell": {"a": 3.56}, "sites": [["C", "8a", 0.125, 0.125, 0.125]], "relaxed_in": "r²SCAN", "starting_structure": "a measured one from the Crystallography Open Database"}, "values": {"zero-point_shift_of_the_gap_with_r²SCAN's_phonons_in_meV": -365, "shift_of_the_gap_at_300_K_from_the_static_crystal's_with_r²SCAN's_phonons_in_meV": -373, "change_of_the_gap_with_temperature_near_300_K_with_r²SCAN's_phonons_in_meV/K": -0.091, "change_of_the_gap_with_temperature_near_300_K_at_a_fixed_lattice_with_r²SCAN's_phonons_in_meV/K": -0.08, "zero-point_shift_of_the_gap_at_a_fixed_lattice_with_r²SCAN's_phonons_in_meV": -335, "shift_of_the_gap_at_300_K_at_a_fixed_lattice_with_r²SCAN's_phonons_in_meV": -342, "band_gap_at_300_K_with_r²SCAN's_phonons_in_eV": 3.99, "Fröhlich_coupling_α_of_the_more_strongly_coupled_carrier_with_r²SCAN's_phonons": 0}, "notes_on_the_results": {"notes": ["The gap with temperature, by the non-adiabatic theory of Allen, Heine and Cardona in VASP, with r²SCAN's electrons and harmonic phonons in the ground state's own cell. Between the ground state's band edges this calculation has a gap of 4.31 eV.", "At a fixed lattice, zero-point motion moves the valence edge (at Γ) by +135 meV and the conduction edge (at a point near k = (0.72, 0, 0)) by −200, and so the gap by −335. At 300 K these are +136, −206 and −342 meV.", "Its atoms carry no Born charges to speak of, so all of that is by short-range forces.", "The phonons' mean energy is 122 meV. The atoms' root mean square displacements along one axis at 0 and 300 K are, in pm: C 4.0 and 4.2.", "The thermal expansion is by the quasi-harmonic approximation to first order, in the learned potential PET-OMAD, on a structure that the potential relaxed and DFT didn't. Put on the ground state's own cell, it changes the volume by +1.28% at 0 K and +1.32% at 300 K. In r²SCAN that moves the gap by −30 and −31 meV, with a slope of −0.010 meV/K near 300 K. A second learned potential, PET-MAD, gives its own expansion, likewise of a structure that it relaxed, by which the gap in r²SCAN moves by −28 and −29 meV, with a slope of −0.009 meV/K. Such potentials' expansions are typically 10 to 20% off measurement.", "In all, the gap lies −365 meV from the static crystal's at 0 K, and −373 meV at 300 K. Near 300 K it changes by −0.091 meV/K: −0.080 by vibrations and −0.010 by expansion. With r²SCAN's static gap of 4.36 eV, that leaves 3.99 eV at 300 K.", "The phonons were calculated in one supercell, of 128 atoms and with one wave vector for its electrons, and interpolated to a mesh of 44×44×44. Halving that mesh moves the shifts at 0 and 300 K by 0 and 0 meV, and the slope by 0.00 meV/K."], "on_the_method": {"caveats": ["A second learned potential, PET-MAD, gives its own expansion, likewise of a structure that it relaxed, by which the gap in r²SCAN moves by −28 and −29 meV, with a slope of −0.009 meV/K. Such potentials' expansions are typically 10 to 20% off measurement."]}}, "run_times": {"this_calculation": ["Our DFT code, r²SCAN single point, 8 runs (2 atoms): from 1 s (9×9×9 k-mesh) to 2 s (15×15×15 k-mesh) on 4 vCPUs (Intel Xeon), summing to 12 s.", "Our DFT code, r²SCAN DFPT permittivity and Born charges with their ground state (2 atoms, 9×9×9 k-mesh, 10×10×10 k-mesh for the field's response in a reduced basis): 5 s on 4 vCPUs (Intel Xeon).", "The learned potential PET-OMAD, relaxation, and quasi-harmonic phonons in supercells (2-atom unit cell): 36 s on 4 vCPUs (AMD EPYC).", "Our DFT code, r²SCAN single point with band energies, 8 runs (2 atoms, 9×9×9 k-mesh): from 1 s (bands at 74 k-points) to 2 s (bands at 7 k-points) on 4 vCPUs (Intel Xeon), summing to 12 s.", "The learned potential PET-MAD, relaxation, and quasi-harmonic phonons in supercells (2-atom unit cell): 50 s on 4 vCPUs (AMD EPYC)."]}}